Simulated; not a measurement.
{"formula": "C17H14N2O3", "space_group": "P-1", "property": "band gap", "method": {"name": "HSE06, without phonons or spin–orbit coupling, but for the values that name the coupling", "program": "dft", "known_error": ""}, "notes": ["Coordinates of k are in the reciprocal axes of the conventional cell."], "values": {"band_gap_eV": 2.94, "gap_type": "direct", "valence_top_at": "zone-boundary point k = (0, 0, 0.5)", "conduction_bottom_at": "zone-boundary point k = (0, 0, 0.5)", "least_direct_gap_eV": 2.94, "band_gap_with_spin_orbit_eV": 2.95}, "structure": {"cell": {"a": 8.147, "b": 8.567, "c": 10.257, "alpha": 73.15, "beta": 71.9, "gamma": 86.02}, "sites": [["C", "2i", -0.0007, 0.1379, 0.0806], ["C", "2i", 0.0449, 0.2821, 0.9703], ["C", "2i", 0.0807, 0.628, 0.0843], ["C", "2i", 0.0855, 0.2784, 0.4593], ["C", "2i", 0.093, 0.7869, 0.4755], ["C", "2i", 0.1561, 0.3654, 0.5259], ["C", "2i", 0.1715, 0.9203, 0.8638], ["C", "2i", 0.1748, 0.8194, 0.3285], ["C", "2i", 0.1864, 0.2667, 0.3248], ["C", "2i", 0.1913, 0.8064, 0.5598], ["C", "2i", 0.23, 0.3349, 0.9117], ["C", "2i", 0.2501, 0.6868, 0.0299], ["C", "2i", 0.2958, 0.8326, 0.922], ["C", "2i", 0.3177, 0.4386, 0.4555], ["C", "2i", 0.3473, 0.3436, 0.2628], ["C", "2i", 0.3484, 0.864, 0.2738], ["C", "2i", 0.3637, 0.853, 0.4956], ["H", "2i", 0.0451, 0.514, 0.1679], ["H", "2i", 0.0986, 0.0681, 0.12], ["H", "2i", 0.0864, 0.3797, 0.6302], ["H", "2i", 0.1053, 0.8078, 0.2574], ["H", "2i", 0.1416, 0.2003, 0.2667], ["H", "2i", 0.1379, 0.7798, 0.6748], ["H", "2i", 0.3376, 0.0818, 0.7191], ["H", "2i", 0.3495, 0.6216, 0.0726], ["H", "2i", 0.3713, 0.5101, 0.5048], ["H", "2i", 0.3932, 0.4899, 0.7546], ["H", "2i", 0.4159, 0.8844, 0.1607], ["H", "2i", 0.4278, 0.8788, 0.8834], ["H", "2i", 0.425, 0.3387, 0.1572], ["H", "2i", 0.4427, 0.866, 0.5599], ["O", "2i", 0.2093, 0.0601, 0.7571], ["O", "2i", 0.265, 0.4552, 0.7914], ["O", "2i", 0.3389, 0.2721, 0.9693], ["N", "2i", 0.4127, 0.4295, 0.3258], ["N", "2i", 0.443, 0.88, 0.3553]], "relaxed_in": "r²SCAN+rVV10", "starting_structure": "a measured one from the Crystallography Open Database"}, "ground_state": {"method": "r²SCAN+rVV10", "program": "dft", "energy_above_hull_meV_per_atom": 195, "band_gap_eV": 2.16, "magnetic_order": "none"}, "notes_on_the_results": {"notes": ["The valence bands are as high at the zone-boundary point k = (0.5, 0, 0.5), to within 0.01 eV.", "The gap with spin–orbit coupling is HSE06's, plus the 0.01 eV that the coupling adds to the gap in r²SCAN on this structure."]}, "run_times": {"this_property": ["HSE06 single point with band energies (72 atoms, 18 k-points, bands at 6 k-points): 40 s on 32 vCPUs (Intel Xeon).", "r²SCAN single point, 2 runs (72 atoms): 18 s (18 k-points) and 38 s (75 k-points) on 16 vCPUs (Intel Xeon).", "r²SCAN single point with band energies, 2 runs (72 atoms, 18 k-points): 21 s (bands at 30 k-points) and 38 s (bands at 78 k-points) on 16 vCPUs (Intel Xeon).", "r²SCAN+SOC single point with band energies (72 atoms, 18 k-points, with a search for the band edges over many further k-points): 55 s on 16 vCPUs (Intel Xeon).", "Together these used 67 vCPU-minutes.", "Of these, the runs added for a study of the band edges with spin–orbit coupling (methods run: r²SCAN, r²SCAN+SOC) used 45 vCPU-minutes.", "A calculation may also rest on runs that weren't added for it."]}}